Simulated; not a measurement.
{"material": "amorphous Al₅₅Si₄₀B₅ oxide", "nominal_atomic_percent": {"Al": 20.37, "B": 1.85, "O": 62.96, "Si": 14.81}, "how_its_cells_were_made": "The learned potential PET-MAD-S 1.6 cooled 6 melts of about 99 atoms (starting temperature 3900 to 4400 K) at 110 to 120 K/ps, with its pressure corrected to DFT's, to 45% of their starting temperature, and then to 300 K in a few ps. VASP, in r²SCAN+rVV10 without spin, then relaxed each glass's atoms and volume at 0 K. Springs kept the hot anions from pairing. So fast a quench leaves more disorder than a real glass has, and the composition may really crystallise or unmix.", "cells": 6, "density": {"method": "The volume that VASP's r²SCAN+rVV10 gave after the learned potential's quench.", "known_error": "It was 4% from the measured density (root mean square) in 45 oxide glasses and dense films.", "g_per_cm3": 2.66}, "thermal_conductivity": {"method": "Calculated by the harmonic theory of Allen and Feldman, in r²SCAN+rVV10 without spin, by our plane-wave PAW DFT code. That relaxed each cell's atoms again at its volume, to 0.003 eV/Å, and found its force constants by perturbation theory, at 500 eV and Γ. They were interpolated to 4×4×4 wavevectors, with the long-ranged forces of the Born charges. A mode's diffusivity sums its couplings to the others by the heat flux, and we gave that sum's delta function a Gaussian's standard deviation of 1.5 to 1.6 meV, which is four spacings of the lower half of the modes. The modes have Bose–Einstein statistics, and the structure is frozen at every temperature. Anharmonicity, the long free paths of sound waves, any electrons' heat and a film's interfaces are left out.", "known_error": "It usually reads low, and it failed its check on films. For about 55 bulk oxide glasses at room temperature, it gave a median 0.8 of the measured value, and 0.65 to 1.1 for eight in ten. About a quarter of those were measured as diffusivities, which we multiplied by our own heat capacities. For 19 oxide and nitride films the median was 0.8 too, but that range was 0.5 to 1.6, and it predicted the changes between one laboratory's films no better than assuming none. In–Zn and In–Ga–Zn oxides read 0.45 to 0.75, and no oxide of Hf or Zr could be checked. Other temperatures are nearly unchecked, and the cold values can be much lower still, as Si₃N₄'s was at 100 K.", "numerical_tests": "In tests on three to fourteen oxide cells each, other k-points, a higher cutoff or HSE06 moved the value at 300 K by under 2%. Twice the atoms moved Al₂O₃'s by 2%, and SiO₂'s by −1 ± 8%. VASP's force constants, with our own sum, agreed within 3% in two cells.", "cautions": ["Some of these results are doubtful; see the notes after them."], "at_300_k_w_per_m_k": 1.03, "its_standard_error_over_the_cells": 0.03, "by_cell_at_300_k_w_per_m_k": {"1": 1.03, "2": 1.01, "3": 1.03, "4": 1.15, "5": 0.939, "6": 1.05}, "thermal_diffusivity_at_300_k_mm2_per_s": 0.506, "by_temperature_w_per_m_k": {"100 K": 0.457, "150 K": 0.673, "200 K": 0.831, "250 K": 0.948, "300 K": 1.03, "400 K": 1.15, "500 K": 1.22, "600 K": 1.26}, "notes_on_the_results": {"cautions": ["In cell 2, some interpolated modes away from Γ are imaginary, and are left out.", "In cell 2, halving or doubling the Gaussian changes the value at 100 K by 17%."]}}, "minimum_thermal_conductivity": {"method": "Cahill and Pohl's formula, for comparison, with the speeds of sound from Voigt's averages of VASP's r²SCAN+rVV10 elastic constants. For those a learned potential proposed how the ions follow a strain.", "known_error": "For about 75 oxides and nitrides, the value at 300 K was a median 1.0 times the measured one, and 0.7 to 1.6 for eight in ten. Such cells' Young's moduli average about a fifth under the measured ones, so the speeds are probably a tenth low.", "longitudinal_and_transverse_speeds_km_per_s": [6.45, 3.83], "at_300_k_w_per_m_k": 1.2, "at_high_temperature_w_per_m_k": 1.5}, "thermodynamics": {"method": "Our harmonic sums over the same r²SCAN+rVV10 modes of our DFT code, at constant volume.", "known_error": "They weren't checked against measurements. They leave out anharmonicity, expansion, the glass transition and the configurational entropy.", "heat_capacity_j_per_g_k": {"100 K": 0.25, "150 K": 0.413, "200 K": 0.554, "250 K": 0.672, "300 K": 0.768, "400 K": 0.91, "500 K": 1.0, "600 K": 1.06}, "vibrational_entropy_at_300_k_j_per_k_and_mole_of_atoms": 13.7, "zero_point_energy_mev_per_atom": 98.8}, "vibrations": {"method": "Our sums over the same harmonic r²SCAN+rVV10 modes and Allen–Feldman diffusivities of our DFT code, with the cells pooled. A participation ratio is 1 where all atoms share a mode's energy equally.", "known_error": "They weren't checked against measurements. In four cells of various glasses, VASP's wavenumbers agreed within about 5 cm⁻¹ (root mean square). So small a cell describes the lowest band poorly, and overstates a localised mode's participation ratio.", "columns": ["per cent of the modes", "their mean diffusivity in mm²/s", "per cent of the conductivity at 300 K", "their mean participation ratio at Γ", "per cent of the infrared intensity at Γ, by the Born charges of every cell"], "by_wavenumber_per_cm": {"0 to 100": [4.0, 1.031, 13.1, 0.41, 0.2], "100 to 200": [11.7, 0.682, 24.6, 0.48, 1.1], "200 to 300": [13.3, 0.573, 21.8, 0.47, 2.9], "300 to 400": [13.2, 0.489, 16.6, 0.48, 5.9], "400 to 500": [11.2, 0.389, 9.7, 0.45, 9.5], "500 to 600": [8.8, 0.336, 5.5, 0.37, 8.9], "600 to 700": [8.2, 0.311, 3.9, 0.34, 9.9], "700 to 800": [7.8, 0.259, 2.5, 0.28, 9.8], "800 to 900": [5.7, 0.173, 0.9, 0.17, 12.1], "900 to 1000": [4.5, 0.131, 0.4, 0.11, 9.5], "1000 to 1100": [5.8, 0.163, 0.5, 0.12, 14.3], "1100 to 1200": [4.1, 0.212, 0.4, 0.1, 9.8], "1200 to 1300": [1.1, 0.149, 0.0, 0.04, 2.8], "1300 to 1400": [0.1, 0.041, 0.0, 0.03, 0.2], "1400 to 1500": [0.4, 0.044, 0.0, 0.02, 2.1], "1500 to 1600": [0.2, 0.055, 0.0, 0.02, 0.8]}}, "dielectric_response": {"method": "Perturbation theory in r²SCAN+rVV10 by our DFT code, on a shifted 2×2×2 mesh, with the ions' part from the harmonic modes at Γ. One soft mode can dominate that part in a cell, so these are medians over every cell.", "known_error": "These weren't themselves checked against measurements. In 356 oxide cells both constants were a median 2% above those of a method in VASP, whose static constant erred by about 25% against measured oxides. That one was 1.6 to 1.8 times too high for five of nine films with much La or Zr, and only 0.4 to 0.6 of the four highest measured constants, those of Nb₂O₅, SrTa₂O₆, LaLuO₃ and a bismuth borate.", "electronic_dielectric_constant": 2.48, "static_dielectric_constant": 5.87, "mean_born_charges_e": {"Al": 2.72, "B": 2.15, "O": -1.69, "Si": 3.19}}, "run_times": ["r²SCAN+rVV10 relaxation, perturbation theory with a field and Allen–Feldman sums in our DFT code, 6 runs (97 to 100 atoms): 361 to 427 s each on 16 vCPUs (AMD EPYC)."]}